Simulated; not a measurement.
{"material": "amorphous Ti₀.₇Ta₀.₃O₂.₁₅ on 4H-SiC", "family": "amorphous insulators on GaN and silicon carbide", "design": {"channel": "4H-SiC", "host": "Ti", "guest": "Ta", "share": 0.3, "nitrogen": 0}, "what": "one cell of amorphous Ti₀.₇Ta₀.₃O₂.₁₅", "formula": "Ta10Ti23O71", "method": "Quenched from the melt with the learned potential PET-MAD, which also gave the vibrations, and relaxed with its cell in r²SCAN (our DFT code). The gap with vibrations is from one snapshot, so its difference from the gap at rest is noisy. A gap is at Γ. It passes over one filled level for every 20 anions, and up to as many empty ones that are spread over fewer than ten atoms. The number of empty levels that are passed over is 3 in r²SCAN, 3 in HSE06, and in dielectric-dependent PBE0 3 at rest and 2 in the snapshot. So those four gaps may not all end on the same level. With 2 empty levels passed over in each, and the same filled ones, the gaps would be 3.59, 4.81, 5.25 and 4.88 eV. Our DFT code is version 0.2.0, and VASP is version 6.6.1, in our patched build r10. PET-MAD gives forces in two ways, as the gradient of its energy and by a quicker direct prediction, which needn't agree with it. This cell was quenched with the gradient, and the glasses in the method's own check against measurements with the direct forces. The optical permittivity is from r²SCAN in VASP.", "check_against_measurements": {"summary": "Barriers for holes were compared with 18 photoemission values from three groups, mostly of simple oxides on GaN. A change of insulator within one group's values was 0.63 eV off, against 1.03 eV for predicting no change, but among the metal oxides alone it was hardly better than predicting no change. Barriers for electrons failed the same check (1.6 eV off, no better than no change), and oxynitrides, the interface's own dipole and the other properties are unchecked.", "properties": {"barrier for holes": {"bar": "missed, with an error in a change of 0.63 eV, where 0.5 was allowed and predicting no change gives 1.03", "least_change_taken_as_resolved": "0.65 eV"}}, "failed": {"barrier for electrons": "an error in a change of 1.63 eV, against a bar of 0.50 and 1.60 for predicting no change"}}, "known_limit": "Against 12 measured cases on GaN and SiC, ten of this method's conduction edges were within about 0.8 eV, as often high as low. MgO's was about 3 eV too low, and that of an oxide of Al and Ti 1.5 eV too high. So a change in the barrier for electrons between insulators was no better than predicting none.", "caveats": ["By our own rule, a cell is partly crystallised if its cations' strongest Bragg peak is over half a perfect crystal's. Glassy ones have 0.15 to 0.4 of it, and some lie between.", "The hybrid's gaps of these glasses can miss those of real films by about 2 eV either way. Silica's is 9.9 eV against a measured 8.9 (Afanas'ev and Stesmans, 2000), and MgO's barriers on GaN are 2.3 eV for holes and 0.1 for electrons, against a measured 1.2 and 2.8 (Supardan and colleagues, 2019)."], "quench_ps": 14.7, "partly_crystallised": false, "density_g_cm3": 4.774, "optical_permittivity_zz": 4.623, "gap_ev": {"r2scan": 3.606, "hse06": 4.828, "dielectric_dependent_pbe0": 5.264, "dielectric_dependent_pbe0_with_vibrations": 4.88}, "cations": {"Ta": {"anions_around": 5.7, "median_bond_angstrom": 1.961}, "Ti": {"anions_around": 5.304, "median_bond_angstrom": 1.906}}, "largest_force_left_ev_angstrom": 0.206, "structure_from_learned_potential": {"lattice_angstrom": [[11.42, 0.0, 0.0], [0.0, 11.42, 0.0], [0.0, 0.0, 11.42]], "sites_fractional": [["O", 0.5568, 0.4832, 0.2263], ["O", 0.5811, 0.422, 0.7896], ["Ti", 0.2, 0.2748, 0.6561], ["O", 0.5723, 0.8759, 0.9396], ["Ta", 0.2199, 0.0666, 0.3854], ["O", 0.6431, 0.1618, 0.8366], ["O", 0.9844, 0.9623, 0.6369], ["O", 0.1214, 0.8594, 0.0846], ["O", 0.0715, 0.7078, 0.3018], ["O", 0.4766, 0.4038, 0.4633], ["O", 0.3457, 0.9834, 0.4504], ["O", 0.554, 0.3204, 0.0143], ["Ti", 0.5413, 0.3163, 0.17], ["O", 0.4803, 0.2329, 0.6791], ["O", 0.8441, 0.1842, 0.6764], ["Ti", 0.5587, 0.6332, 0.1415], ["Ti", 0.6229, 0.1119, 0.2984], ["O", 0.8248, 0.4168, 0.0875], ["Ti", 0.5188, 0.7871, 0.6689], ["O", 0.7291, 0.5961, 0.5417], ["Ti", 0.0972, 0.5401, 0.2611], ["O", 0.4562, 0.6763, 0.014], ["Ta", 0.8094, 0.1101, 0.8227], ["Ta", 0.3831, 0.5345, 0.5728], ["O", 0.8305, 0.2398, 0.9345], ["Ti", 0.9236, 0.361, 0.9489], ["O", 0.8366, 0.9298, 0.4234], ["O", 0.802, 0.7185, 0.3523], ["O", 0.2918, 0.2048, 0.484], ["O", 0.3979, 0.3329, 0.2347], ["O", 0.2223, 0.4632, 0.2996], ["O", 0.3637, 0.5886, 0.424], ["O", 0.2822, 0.4489, 0.9939], ["Ta", 0.2088, 0.998, 0.0632], ["O", 0.9765, 0.0771, 0.8371], ["O", 0.0119, 0.3841, 0.2351], ["Ti", 0.4268, 0.8147, 0.9378], ["Ta", 0.4457, 0.254, 0.5242], ["O", 0.898, 0.301, 0.4318], ["O", 0.8134, 0.4919, 0.3297], ["O", 0.6847, 0.273, 0.2656], ["Ta", 0.7475, 0.8581, 0.2907], ["Ta", 0.868, 0.6017, 0.4589], ["O", 0.9009, 0.2023, 0.182], ["Ti", 0.0224, 0.7599, 0.1665], ["O", 0.3176, 0.3851, 0.6199], ["O", 0.63, 0.7629, 0.2057], ["Ti", 0.2384, 0.2999, 0.9524], ["O", 0.0955, 0.9711, 0.4244], ["O", 0.9358, 0.5272, 0.9299], ["O", 0.3513, 0.9189, 0.0332], ["O", 0.1204, 0.2099, 0.3246], ["Ti", 0.9406, 0.5389, 0.7572], ["Ti", 0.6709, 0.519, 0.6793], ["O", 0.6083, 0.9449, 0.3596], ["O", 0.7447, 0.0303, 0.2211], ["O", 0.9532, 0.7337, 0.5228], ["O", 0.9375, 0.3739, 0.7763], ["O", 0.1692, 0.3084, 0.8043], ["Ti", 0.3968, 0.4827, 0.2984], ["O", 0.5184, 0.5938, 0.6459], ["O", 0.5381, 0.9451, 0.6327], ["O", 0.2582, 0.703, 0.9254], ["Ti", 0.0704, 0.2216, 0.1581], ["Ti", 0.8248, 0.6127, 0.0143], ["O", 0.073, 0.3129, 0.5694], ["O", 0.0608, 0.3169, 0.0177], ["O", 0.1436, 0.6138, 0.1165], ["O", 0.3997, 0.7949, 0.7765], ["O", 0.8186, 0.7552, 0.9459], ["Ti", 0.206, 0.7099, 0.7722], ["O", 0.3731, 0.2444, 0.8913], ["Ta", 0.1003, 0.0085, 0.7546], ["Ta", 0.832, 0.3592, 0.2386], ["O", 0.2502, 0.0258, 0.234], ["Ti", 0.0455, 0.3417, 0.4091], ["O", 0.7293, 0.3786, 0.6171], ["Ti", 0.4959, 0.9341, 0.4816], ["O", 0.6689, 0.5867, 0.0427], ["O", 0.6516, 0.7553, 0.7502], ["O", 0.2201, 0.1865, 0.0771], ["Ti", 0.9683, 0.8917, 0.4994], ["O", 0.8074, 0.0145, 0.9861], ["O", 0.916, 0.642, 0.1392], ["Ti", 0.2881, 0.5983, 0.0459], ["O", 0.5219, 0.1449, 0.1939], ["O", 0.163, 0.8557, 0.7379], ["O", 0.3799, 0.5994, 0.1882], ["O", 0.4821, 0.7815, 0.5081], ["O", 0.7646, 0.9601, 0.771], ["O", 0.542, 0.1467, 0.4448], ["O", 0.1875, 0.0259, 0.9019], ["Ta", 0.5329, 0.2794, 0.8481], ["O", 0.8919, 0.8764, 0.1867], ["O", 0.0242, 0.5095, 0.4112], ["Ti", 0.7118, 0.8456, 0.8669], ["O", 0.9232, 0.5006, 0.6], ["O", 0.7819, 0.5713, 0.776], ["O", 0.0684, 0.6343, 0.7688], ["Ti", 0.8762, 0.3279, 0.6161], ["O", 0.2757, 0.6245, 0.6527], ["O", 0.188, 0.1122, 0.665], ["Ti", 0.8745, 0.0372, 0.1203], ["O", 0.0416, 0.0658, 0.111]]}, "structure_after_r2scan": {"lattice_angstrom": [[11.225, -0.52, -0.253], [-0.52, 10.924, -0.283], [-0.253, -0.283, 11.515]], "sites_fractional": [["O", 0.565, 0.4764, 0.2091], ["O", 0.5871, 0.4269, 0.8002], ["Ti", 0.2393, 0.279, 0.6927], ["O", 0.5804, 0.889, 0.949], ["Ta", 0.2468, 0.0739, 0.3943], ["O", 0.6155, 0.1455, 0.8268], ["O", 0.9844, 0.9833, 0.642], ["O", 0.1244, 0.8631, 0.0925], ["O", 0.0635, 0.681, 0.3171], ["O", 0.4492, 0.4452, 0.4546], ["O", 0.3636, 0.9703, 0.4486], ["O", 0.5257, 0.3006, 0.0065], ["Ti", 0.5485, 0.3023, 0.1655], ["O", 0.4624, 0.2514, 0.6662], ["O", 0.7791, 0.17, 0.6508], ["Ti", 0.5664, 0.6208, 0.1162], ["Ti", 0.6231, 0.103, 0.2933], ["O", 0.8131, 0.4294, 0.1032], ["Ti", 0.5052, 0.7781, 0.681], ["O", 0.6925, 0.6193, 0.5749], ["Ti", 0.1517, 0.5423, 0.3117], ["O", 0.4562, 0.6812, 0.0042], ["Ta", 0.7811, 0.1123, 0.7987], ["Ta", 0.3355, 0.5651, 0.5475], ["O", 0.8208, 0.252, 0.9148], ["Ti", 0.9684, 0.3118, 0.8865], ["O", 0.8508, 0.9446, 0.4209], ["O", 0.7457, 0.7212, 0.3739], ["O", 0.3331, 0.213, 0.4747], ["O", 0.4251, 0.3036, 0.2586], ["O", 0.2387, 0.4178, 0.2363], ["O", 0.3079, 0.5945, 0.3794], ["O", 0.2888, 0.4449, 0.9899], ["Ta", 0.2138, 0.0143, 0.0787], ["O", 0.9622, 0.1274, 0.8217], ["O", 0.0245, 0.3984, 0.2694], ["Ti", 0.4276, 0.8297, 0.9413], ["Ta", 0.4971, 0.2893, 0.5154], ["O", 0.8939, 0.2877, 0.4494], ["O", 0.8291, 0.4995, 0.3522], ["O", 0.6916, 0.2724, 0.2616], ["Ta", 0.7535, 0.8621, 0.2857], ["Ta", 0.8219, 0.618, 0.4772], ["O", 0.9125, 0.2126, 0.1834], ["Ti", 0.048, 0.7309, 0.1683], ["O", 0.2954, 0.4268, 0.6374], ["O", 0.6503, 0.7619, 0.171], ["Ti", 0.231, 0.2831, 0.9616], ["O", 0.1161, 0.9718, 0.4388], ["O", 0.9488, 0.482, 0.912], ["O", 0.3494, 0.944, 0.0198], ["O", 0.1299, 0.2041, 0.3396], ["Ti", 0.9344, 0.5222, 0.7481], ["Ti", 0.6381, 0.5678, 0.7155], ["O", 0.6052, 0.9312, 0.3533], ["O", 0.7503, 0.0332, 0.2203], ["O", 0.9449, 0.7398, 0.525], ["O", 0.9254, 0.3514, 0.7243], ["O", 0.1382, 0.3024, 0.8137], ["Ti", 0.3972, 0.467, 0.2855], ["O", 0.4736, 0.5943, 0.6632], ["O", 0.5563, 0.9259, 0.6193], ["O", 0.2552, 0.7021, 0.9229], ["Ti", 0.0938, 0.2552, 0.1789], ["Ti", 0.8227, 0.5768, 0.9829], ["O", 0.111, 0.2634, 0.579], ["O", 0.0713, 0.3082, 0.0235], ["O", 0.1646, 0.6198, 0.139], ["O", 0.389, 0.8185, 0.7794], ["O", 0.8242, 0.7434, 0.9422], ["Ti", 0.2015, 0.7295, 0.7742], ["O", 0.3464, 0.2586, 0.8454], ["Ta", 0.0972, 0.0357, 0.7699], ["Ta", 0.845, 0.3672, 0.2388], ["O", 0.2728, 0.0325, 0.2407], ["Ti", 0.0628, 0.3156, 0.4453], ["O", 0.6619, 0.367, 0.5703], ["Ti", 0.4973, 0.8968, 0.4726], ["O", 0.663, 0.5656, 0.0083], ["O", 0.6283, 0.7287, 0.7781], ["O", 0.2459, 0.2098, 0.1041], ["Ti", 0.9771, 0.9066, 0.503], ["O", 0.8161, 0.003, 0.9873], ["O", 0.922, 0.6424, 0.1056], ["Ti", 0.2943, 0.5996, 0.0464], ["O", 0.5247, 0.1199, 0.1803], ["O", 0.133, 0.8726, 0.7874], ["O", 0.4014, 0.5984, 0.1793], ["O", 0.454, 0.7405, 0.5139], ["O", 0.7659, 0.9405, 0.7724], ["O", 0.5668, 0.1633, 0.4369], ["O", 0.1743, 0.0829, 0.9265], ["Ta", 0.5192, 0.2769, 0.8404], ["O", 0.8975, 0.8786, 0.1954], ["O", 0.1405, 0.4735, 0.4614], ["Ti", 0.7313, 0.8571, 0.9027], ["O", 0.8844, 0.4986, 0.5854], ["O", 0.7886, 0.5668, 0.794], ["O", 0.0719, 0.6202, 0.7563], ["Ti", 0.8165, 0.3214, 0.5836], ["O", 0.2507, 0.6784, 0.6248], ["O", 0.2194, 0.1015, 0.6856], ["Ti", 0.8885, 0.0364, 0.1286], ["O", 0.0561, 0.0798, 0.1295]]}, "run_times": ["r²SCAN and HSE06 on the channel's crystal in our DFT code (8 atoms): 8 s on 16 vCPUs (Intel Xeon).", "melt and quench of the insulator on the channel with PET-MAD, 10 runs (284 atoms): 1,342 to 14,908 s each on 16 vCPUs (AMD EPYC).", "r²SCAN relaxation of the stack in our DFT code, 10 runs (380 atoms): 251 to 681 s each on 16 vCPUs (AMD EPYC, Intel Xeon).", "melt, quench and vibrations of the glass with PET-MAD, on its energy's gradient, 6 runs (104 atoms): 3,385 to 3,578 s each on 4 vCPUs (AMD EPYC).", "r²SCAN relaxation of the glass in our DFT code, 6 runs (104 atoms): 181 to 881 s each on 16 vCPUs (AMD EPYC, Intel Xeon).", "levels of the glass in our DFT code, once with HSE06 and twice with dielectric-dependent PBE0, 6 runs (104 atoms): 277 to 481 s each on 16 vCPUs (AMD EPYC, Intel Xeon)."]}